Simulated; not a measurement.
{"formula": "CmP5", "space_group": "P2_1/m", "property": "band gap", "method": {"name": "HSE06, without phonons or spin–orbit coupling, but for the values that name the coupling", "program": "dft", "known_error": "We have no test on such magnets, and in our tests on four magnetic dioxides of actinides HSE06 missed the measured gap by 0.3 eV on average."}, "notes": ["Whether the gap is direct is judged in the zone of the magnetic cell, which is twice as large as the crystal's primitive cell and folds its bands.", "That is with the moments along c, and is only an estimate, since a magnet's band edges may be other states in the two methods.", "The remaining notes are on the crystal's structure and ground state.", "Nearly all the compounds of Cm from which the hull is built are copies of like elements' compounds, so a missing competing phase is likelier than usual.", "r²SCAN can choose the wrong magnetic order, or give one to a crystal that really has none."], "values": {"band_gap_eV": 0.6, "gap_type": "direct", "least_direct_gap_eV": 0.6, "band_gap_with_spin_orbit_eV": 0.57}, "structure": {"cell": {"a": 5.006, "b": 9.5, "c": 5.415, "beta": 102.45}, "sites": [["Cm", "2e", 0.0088, 0.25, 0.3508], ["P", "2e", 0.287, 0.25, 0.901], ["P", "4f", 0.2913, 0.5307, 0.402], ["P", "4f", 0.3843, 0.591, 0.0452]], "relaxed_in": "r²SCAN", "starting_structure": "a guess, made by putting other elements into another crystal's structure, with its cell estimated from like compounds, by learned potentials and a fit to DFT's volumes"}, "ground_state": {"method": "r²SCAN", "program": "dft", "energy_above_hull_meV_per_atom": 0, "band_gap_eV": 0.33, "band_gap_with_spin_orbit_eV": 0.31, "magnetic_order": "antiferromagnetic"}, "notes_on_the_results": {"notes": ["The gap with spin–orbit coupling is HSE06's, less the 0.03 eV that the coupling takes from the gap in r²SCAN on this structure.", "The coupling changes the ground state's gap by at most a third, and on average narrows its direct gaps by under a third of the least one, so the bands are taken not to be inverted by it."]}, "run_times": {"this_property": ["HSE06 single point with band energies (24 atoms, 16 k-points, bands at 3 k-points, spin-polarised): 9.0 min on 16 vCPUs (Intel Xeon).", "HSE06 single point with band energies (24 atoms, 16 k-points, bands at 3 k-points, spin-polarised): 5.8 min on 32 vCPUs (Intel Xeon).", "PBEsol+U single point, 2 runs (24 atoms, 6 k-points, spin-polarised): 12 to 21 s each on 4 vCPUs (Intel Xeon).", "PBEsol+U search for the lowest filling of the orbitals (24 atoms, 6 k-points, spin-polarised, light settings): 13 s on 4 vCPUs (Intel Xeon).", "Together these used 5.5 vCPU-hours."]}}